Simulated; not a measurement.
{"formula": "Ba2MgRe2N6", "space_group": "R-3m", "property": "band gap", "method": {"name": "HSE06, without phonons or spin–orbit coupling, but for the values that name the coupling", "program": "dft", "known_error": "In our tests on 150 semiconductors to which it gave 1 to 4 eV, HSE06 missed the measured gap by 0.3 eV on average, and was up to about 1 eV too narrow in ionic ones."}, "notes": ["The change that spin–orbit coupling makes to the gap is from HSE06 made self-consistent with it.", "Coordinates of k are in the reciprocal axes of the conventional cell."], "structure": {"cell": {"a": 6.04, "c": 18.353}, "sites": [["Ba", "6c", 0, 0, 0.2393], ["Mg", "3a", 0, 0, 0], ["Re", "6c", 0, 0, 0.4284], ["N", "18h", 0.1641, 0.8359, 0.5954]], "relaxed_in": "r²SCAN", "starting_structure": "a calculated one from the Alexandria database"}, "values": {"band_gap_eV": 2.55, "gap_type": "indirect", "valence_top_at": "Γ", "conduction_bottom_at": "zone-boundary point k = (0.5, 0, 0.5)", "least_direct_gap_eV": 2.89, "least_direct_gap_at": "zone-boundary point k = (0.5, 0, 0.5)", "band_gap_with_spin_orbit_eV": 2.52, "least_direct_gap_with_spin_orbit_eV": 2.87}, "ground_state": {"method": "r²SCAN", "program": "dft", "energy_above_hull_meV_per_atom": 33, "band_gap_eV": 1.75, "band_gap_with_spin_orbit_eV": 1.73, "magnetic_order": "none"}, "run_times": {"this_property": ["HSE06 single point (11 atoms, 4×4×4 k-mesh): 6 s on 16 vCPUs (AMD EPYC).", "HSE06 single point with band energies (11 atoms, 25 k-points, bands at 1 k-point): 11 s on 16 vCPUs (Intel Xeon).", "HSE06+SOC single point with band energies (11 atoms, 25 k-points, bands at 1 k-point): 84 s on 16 vCPUs (Intel Xeon).", "Together these used 27 vCPU-minutes."]}}